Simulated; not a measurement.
{"formula": "NaRhGeO4", "space_group": "Imma", "property": "band gap", "method": {"name": "HSE06, without phonons or spin–orbit coupling, but for the values that name the coupling", "program": "dft", "known_error": "In our tests on 13 compounds of Ru, Rh or Os without moments, to which it gave under 2.3 eV, HSE06's gap was always wider than the measured one, by 0.35 eV on average."}, "notes": ["If this gap lies between the filled and the empty d levels of Rh, excitations within that shell can absorb light far below it.", "HSE06's band edges were sought on its k-mesh, at points where the ground state's bands lie at or near their edges, and where its own levels pointed to a narrower gap. So a place that symmetry doesn't fix is usually taken from those bands, and is only rough.", "Coordinates of k are in the reciprocal axes of the conventional cell."], "structure": {"cell": {"a": 5.838, "b": 6.327, "c": 8.532}, "sites": [["Na", "4e", 0, 0.25, 0.6368], ["Rh", "4a", 0, 0, 0], ["Ge", "4c", 0.25, 0.25, 0.25], ["O", "8h", 0, 0.0482, 0.2401], ["O", "8i", 0.222, 0.25, 0.03]], "relaxed_in": "r²SCAN", "starting_structure": "a calculated one from the Alexandria database"}, "values": {"band_gap_eV": 3.44, "gap_type": "indirect", "valence_top_at": "near k = (0.57, 0.39, 0.03)", "conduction_bottom_at": "zone-boundary point k = (0, 0, 1)", "least_direct_gap_eV": 3.71, "least_direct_gap_at": "zone-boundary point k = (0, 0, 1)", "band_gap_with_spin_orbit_eV": 3.44}, "ground_state": {"method": "r²SCAN", "program": "dft", "energy_above_hull_meV_per_atom": 0, "band_gap_eV": 1.92, "magnetic_order": "none"}, "notes_on_the_results": {"notes": ["Spin–orbit coupling doesn't change the gap in r²SCAN on this structure, and so is taken not to change HSE06's."]}, "run_times": {"this_property": ["HSE06 single point with band energies (14 atoms, 4×4×4 k-mesh, bands at 3 k-points): 28 s on 16 vCPUs (Intel Xeon).", "r²SCAN+SOC single point with band energies (14 atoms, 4×4×4 k-mesh, with a search for the band edges over many further k-points): 13 s on 16 vCPUs (Intel Xeon).", "Together these used 11 vCPU-minutes.", "Of these, the runs added for a study of the band edges with spin–orbit coupling (methods run: r²SCAN+SOC) used 3.5 vCPU-minutes.", "A calculation may also rest on runs that weren't added for it."]}}